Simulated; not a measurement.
{"formula": "ZnNi3B4O10", "space_group": "P1", "property": "Bader charges", "method": {"name": "r²SCAN+U (U = 2.4 eV on Ni), with Bader's analysis of the density", "program": "our DFT code", "known_error": "In our tests on over 100 crystals, our DFT code's and VASP's mean charges of an element differed by 0.01 e in the median, and by about 0.3 e at most, in perchlorates, where our DFT code's match a calculation with all the electrons."}, "notes": ["Sites are numbered by element in the order of the structure's list, and are given only where an element's atoms differ by 0.05 e or more.", "A Bader charge is not an oxidation state: in a salt it's usually smaller, and in an alloy it also counts how the atoms share the space.", "Our own script averages the atoms' charges, and gives any maximum of the density on a bond between two like atoms of a non-metal or metalloid to those atoms.", "The remaining notes are on the crystal's structure and ground state.", "In our tests on oxides of divalent Mn or Ni, the gap in r²SCAN with a U was mostly too narrow, by up to 1.8 eV.", "r²SCAN+U can choose the wrong magnetic order, or give one to a crystal that really has none."], "structure": {"cell": {"a": 3.104, "b": 6.178, "c": 9.135, "alpha": 104.26, "beta": 90.3, "gamma": 91.89}, "sites": [["Zn", "1a", -0.0001, 0.0019, 0.0042], ["Ni", "1a", 0.4613, 0.4207, 0.7079], ["Ni", "1a", 0.4926, 0.8372, 0.2565], ["Ni", "1a", 0.9731, 0.5947, 0.463], ["B", "1a", 0.0375, 0.5332, 0.0013], ["B", "1a", 0.0661, 0.0933, 0.5276], ["B", "1a", 0.3982, 0.3371, 0.1936], ["B", "1a", 0.4319, 0.8964, 0.7175], ["O", "1a", 0.1785, 0.3574, 0.0609], ["O", "1a", 0.2888, 0.0722, 0.6592], ["O", "1a", 0.4732, 0.5239, 0.3087], ["O", "1a", 0.478, 0.6918, 0.62], ["O", "1a", 0.5034, 0.9413, 0.8668], ["O", "1a", 0.5103, 0.1258, 0.186], ["O", "1a", 0.9589, 0.3081, 0.5393], ["O", "1a", 0.9648, 0.4923, 0.852], ["O", "1a", 0.9923, 0.7384, 0.1008], ["O", "1a", 0.9886, 0.9094, 0.4124]], "relaxed_in": "r²SCAN+U (U = 2.4 eV on Ni)", "starting_structure": "a calculated one from the Materials Project"}, "values": {"mean_charges_e": {"Zn": 1.42, "Ni": 1.39, "B": 2.42, "O": -1.53}, "charges_of_unlike_sites_e": {"O1": -1.63, "O2": -1.62, "O3": -1.5, "O4": -1.49, "O5": -1.52, "O6": -1.53, "O7": -1.51, "O8": -1.51, "O9": -1.49, "O10": -1.5}, "mean_basin_volumes_Å3": {"Zn": 8.9, "Ni": 8.9, "B": 1.5, "O": 12.8}}, "ground_state": {"method": "r²SCAN+U", "program": "our DFT code", "energy_above_hull_meV_per_atom": 19, "magnetic_order": "antiferromagnetic"}, "run_times": {"this_property": ["Our DFT code, r²SCAN+U single point with Bader charges (36 atoms, 120 k-points, spin-polarised): 71 s on 16 vCPUs (AMD EPYC)."]}}